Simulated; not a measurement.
{"formula": "BiSe2", "space_group": "C2/m", "property": "relaxed structure and formation energy", "method": {"name": "r²SCAN+rVV10", "program": "dft", "known_error": "On layered crystals in our tests, it missed measured formation enthalpies by 0.08 eV per atom and volumes by 1.9% on average. Its competing phases and elements may have used any of our builds. Put on one zero, their energies agreed within 0.13 meV per atom in nine of ten, but about one magnetic run in fifty ended in another state."}, "notes": ["A learned potential took the relaxation's first steps, and DFT finished it. No distortion of lower symmetry was looked for, except any that an order of spins or orbitals brings, so the crystal may be unstable against one.", "The values with spin–orbit coupling rest on a further run, with no atom moved. All the others leave it out. In our tests on four compounds of Pb, formation energies lay 0.12 eV per atom below measured enthalpies on average without the coupling, and 0.03 below with it.", "The hull is built from a list of measured and predicted phases of these elements, in the same method. Most of those were relaxed by a learned potential and then loosely by DFT, which in a few left the potential's cell as it was.", "Without spin–orbit coupling, which lowers free atoms of Tl, Pb, Bi and Po, the cohesive energy is too high.", "A label such as Se1 counts that element's sites, in the structure's order.", "A crystal with this formula and space group has been made, but this one began from another, predicted structure, and needn't have the same arrangement of atoms.", "The formation energy is relative to rhombohedral Bi and trigonal Se.", "Its two gaps alone don't show whether spin–orbit coupling has inverted the bands.", "Without spin–orbit coupling, the gap in r²SCAN+rVV10 of a compound of Pb, Bi or Po can be far wider than the real one, as it is in PbTe and Bi₂Te₃.", "With spin–orbit coupling a gap in r²SCAN+rVV10 is usually too narrow, unless the bands are inverted, so it needn't be nearer the real one than the gap without."], "caution": "Some of these results are doubtful; see the notes after them.", "values": {"formation_energy_eV_per_atom": -0.325, "energy_above_hull_meV_per_atom": 41, "cohesive_energy_eV_per_atom": 2.97, "band_gap_eV": 0.51, "gap_is_direct": true, "least_direct_gap_eV": 0.51, "density_g_per_cm3": 7.27, "volume_Å3_per_atom": 27.94, "magnetic_order": "none", "formation_energy_with_spin_orbit_eV_per_atom": -0.246, "band_gap_with_spin_orbit_eV": 0.15, "least_direct_gap_with_spin_orbit_eV": 0.43, "dimensions_of_bonding": 2, "is_polar": false, "nearest_neighbours_Å": {"Se–Se": 2.36, "Bi–Se": 2.68}, "neighbours": {"Bi": "7 Se (5 at 2.68 to 3.01 and 2 at 3.53 Å) [1 more Se at 4.00 Å]", "Se1": "5 Bi (1 at 2.68, 2 at 3.01 and 2 at 3.53 Å)", "Se2": "1 Se at 2.36 Å and 2 Bi at 2.95 Å"}, "shortest_distances_of_other_pairs_Å": {"Bi–Bi": 3.87}, "lowest_mixture_of_other_formulas": [{"formula": "Bi2Se3", "space_group": "R-3m", "share_of_atoms": 0.833, "formation_energy_eV_per_atom": -0.439, "structure_is_from": "the Materials Project"}, {"formula": "Se", "share_of_atoms": 0.167}], "energy_above_that_mixture_meV_per_atom": 41}, "structure": {"cell": {"a": 10.944, "b": 4.174, "c": 9.276, "beta": 127.7}, "sites": [["Bi", "4i", 0.0419, 0, 0.3251], ["Se", "4i", 0.3126, 0, 0.3795], ["Se", "4i", 0.4181, 0, 0.0426]], "relaxed_in": "r²SCAN+rVV10", "before_relaxation": {"source": "a calculated one from the Alexandria database", "space_group": "C2/m", "cell": {"a": 11.129, "b": 4.232, "c": 9.27, "beta": 125.66}, "sites": [["Bi", "4i", 0.0511, 0, 0.3308], ["Se", "4i", 0.3173, 0, 0.3789], ["Se", "4i", 0.4247, 0, 0.0529]]}}, "notes_on_the_results": {"notes": ["With a gap as narrow as this crystal's, r²SCAN+rVV10 can put the wrong valley lowest, as it does in Ge.", "Through its 7 Se, Bi shares faces with 3 Bi, edges with 4 Bi, and corners with 4 Bi.", "The strongest bonds, judged by their lengths, form layers, and the shortest contact between those is Se–Se at 3.26 Å.", "Another structure of this formula, one from the Materials Project in space group C2/m too but with its atoms arranged differently, lies 26 meV per atom below the crystal. That structure has a formation energy of −0.350 eV per atom and 27.8 Å³ per atom, and is listed with 12 atoms in its primitive cell. On its own mesh of k-points, that structure's gap is 1.1 eV in r²SCAN+rVV10.", "No moments survive from a start with parallel spins.", "The band gap is direct, at a point near k = (1, 0.37, −0.5). Here k is in the reciprocal axes of the conventional cell."]}, "run_times": {"relaxation_and_ground_state": ["The learned potential PET-MAD, first guess at the structure, which DFT may not use (6 atoms): 12 s on 4 vCPUs (AMD EPYC).", "r²SCAN+rVV10 single point, 2 runs (6 atoms): 8 s (72 k-points) and 11 s (48 k-points, spin-polarised) on 4 vCPUs (AMD EPYC).", "r²SCAN+rVV10 relaxation, 2 runs (6 atoms): 12 s (240 k-points, 8 steps) and 15 s (120 k-points, 9 steps) on 16 vCPUs (AMD EPYC).", "r²SCAN+rVV10 single point with band energies, 2 runs (6 atoms, 160 k-points): 7 s (bands at 101 k-points) and 9 s (bands at 226 k-points) on 16 vCPUs (AMD EPYC).", "r²SCAN+rVV10 single point with band energies (6 atoms, 160 k-points, bands at 60 k-points): 18 s on 4 vCPUs (AMD EPYC).", "r²SCAN+rVV10+SOC single point with band energies, 2 runs (6 atoms, 72 k-points): 10 s (bands at 14 k-points) and 15 s (with a search for the band edges over many further k-points) on 16 vCPUs (AMD EPYC).", "Together these used 21 vCPU-minutes."]}}